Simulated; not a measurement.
{"fragment": "SiHI2", "formula": "SiHI2", "face": "ZrSi₂(021)", "about": "Part of a network of reactions for the thermal atomic layer deposition of ZrSi2 on itself. The slab was cut from the crystal at rev-vdW-DF2's lattice (a = 3.698, b = 14.789, c = 3.674 Å), and is 8.9 Å thick, with its lowest 56% of atoms held and Si outermost. In rev-vdW-DF2 it had the lowest surface energy, by only 2.8%, of 36 endings of 9 low-index faces that aren't polar, each in its smallest cell, at chemical potentials midway between those of the film's equilibria with its two neighbouring solids. In rev-vdW-DF2's tests of this slab with Cl, CO and an adatom, a finer k-mesh than the energies' moved an energy of adsorption by up to 0.02 eV (1.3%), a wider cell (where the site was the same) by 0.03 eV (2.3%), and more held layers by 0.10 eV (7.1%), where the percentages are of those energies' mean size. By rev-vdW-DF2's static energies this ending would take up more Si even at the film's Si-poor limit, so a lone fragment here binds to a face that would probably be partly covered.", "method": "Plane-wave PAW DFT. rev-vdW-DF2 made the structures and vibrations, from starts that learned potentials proposed, and r²SCAN+rVV10, optB88-vdW and RPBE are single points on those structures. optB88-vdW is close kin to rev-vdW-DF2, so their agreement shows little, and RPBE has no dispersion, so it binds large fragments too weakly. A star marks what is adsorbed. Each fragment is alone in its cell on a clean face, where a film that grows is crowded and rough. Energies are electronic, with no zero-point energy unless they say so. The slab is Zr18Si36, with its lowest 30 atoms held, in a cell of 0.92 nm² by 25 Å, with a dipole correction. Its k-mesh is 2×2 shifted for structures and 3×3 for energies, which are extrapolated from a Gaussian smearing of 0.2 eV. Each energy had a search for lower electronic states. rev-vdW-DF2's also tested for a magnet, and the other methods have spin only where it found one. Free molecules and solids were relaxed in rev-vdW-DF2 too, in cells and meshes of their own, and each method has one cutoff for them and the slab. Atoms count as bonded within 1.22 times the sum of their covalent radii plus 0.1 Å, and hollows of different stacking aren't told apart. Wavenumbers are with the slab held still, so by the reduced mass the stretch of a bond to one of its atoms is too low, by up to about half where that atom is much the lighter.", "search": "The learned potential PET-MAD relaxed 112 starts, which were made by docking it at random sites. It then tried 64 changes to the lowest. Another learned potential relaxed 144 more starts. DFT relaxed 5 of the proposed structures.", "known_errors": ["Against 9 binding energies of H, O and small molecules on Ru, Rh and Ir, derived from measurements, the mean absolute error was 0.33 eV (29% of the mean size) in rev-vdW-DF2, 0.49 (43%) in r²SCAN+rVV10, 0.33 (29%) in optB88-vdW and 0.29 (25%) in RPBE. In rev-vdW-DF2, all of them were too strong. RPBE's error is mostly that of NH₃ and two alkanes, which it binds too weakly or not at all. In rev-vdW-DF2, 7 differences between them of over 0.2 eV (0.61 on average) were 25% off, and 100% had the right sign. So rev-vdW-DF2 missed our pass mark (0.2 eV and 25%, with differences under 50% off and 85% right in sign). Trends between faces are barely tested. No measured case had a halogen, a precursor or a large ligand, or was on Mo or a compound.", "A random 75 early fragments were searched again, about three times as hard and from another seed. In rev-vdW-DF2 that found a state over 0.1 eV lower (3% of a mean formation energy) in 6 of them, by at most 0.8 eV. The larger ones among them had had about 50 to 65 starts on PET-MAD, where later ones have 112."], "first_starts_that_became_something_else_on_PET-MAD": {"SiHI* + I*": 27, "SiH* + 2 I*": 8, "SiI* + H* + I*": 3, "SiI2* + H*": 1}, "formation_energy_eV": {"reaction": "2 HI(g) + SiH4(g) → SiHI2* + 2.5 H2(g)", "rev-vdW-DF2": -2.72, "r²SCAN+rVV10": -2.84, "optB88-vdW": -2.75, "RPBE": -1.69, "range": "1.15 eV, 46% of their mean size (0.12 eV without RPBE)", "signs": "agree"}, "in_rev-vdW-DF2": {"bonded": "Si to 1 Si and 1 Zr; H to 1 Zr", "bonds_to_the_slab_Å": {"Si2–Si(s)": [2.32], "Si2–Zr(s)": [2.99], "H3–Zr(s)": [2.16]}, "own_bonds_Å": {"I1–Si2": 2.47, "Si2–H3": 1.56, "Si2–I4": 2.47}, "bader_charge_e": -0.38, "bader_charges_e": {"I1": -0.46, "Si2": 1.19, "H3": -0.65, "I4": -0.46}, "work_function_eV": {"clean": 4.95, "with_it": 4.82}, "d_band_centre_of_the_bonded_atoms_when_clean_eV": 1.3, "largest_move_of_a_slab_atom_Å": 0.2, "wavenumbers_cm-1": "17 25 26 53 57 107 232 363 380 575 1027 1723", "poses_and_their_eV_above_it_on_the_structures_mesh": [["Si to 1 Si and 1 Zr; H to 1 Zr", 0.0], ["Si to 1 Si; I to 1 Zr", 0.04], ["I to 1 Zr; Si to 1 Si and 1 Zr; H to 1 Zr", 0.06], ["I to 1 Si and 1 Zr; Si to 1 Si and 1 Zr; H to 1 Zr", 0.16]], "structure_Å": "I1 0.00 0.00 2.86; Si2 0.97 1.77 1.44; H3 -0.28 2.62 1.08; I4 2.25 3.32 2.87; Zr(s) -0.37 2.67 -1.07; Si(s) 1.98 1.09 -0.54"}, "run_times": ["a search for a fragment's poses with the learned potential PET-MAD (58 atoms): 195 s on 16 vCPUs (Intel Xeon).", "relaxations with a learned potential, and not DFT (58 atoms): 25 s on one shared H100.", "rev-vdW-DF2 relaxation of a slab, 6 runs (54 to 58 atoms): 18 to 184 s each on 16 vCPUs (AMD EPYC, Intel Xeon).", "rev-vdW-DF2 single point on a slab, with a search for lower electronic states, 4 runs (54 to 58 atoms): 11 to 493 s each on 16 vCPUs (AMD EPYC, Intel Xeon).", "r²SCAN+rVV10 single point on a slab, with a search for lower electronic states, 2 runs (54 to 58 atoms): 80 to 105 s each on 16 vCPUs (AMD EPYC, Intel Xeon).", "optB88-vdW single point on a slab, with a search for lower electronic states, 2 runs (54 to 58 atoms): 28 to 50 s each on 16 vCPUs (AMD EPYC, Intel Xeon).", "RPBE single point on a slab, with a search for lower electronic states, 2 runs (54 to 58 atoms): 16 to 19 s each on 16 vCPUs (AMD EPYC).", "rev-vdW-DF2 force constants of an adsorbate by finite differences in the DFT code (58 atoms): 203 s on 16 vCPUs (Intel Xeon)."]}